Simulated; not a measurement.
{"material": "amorphous Y₀.₆B₀.₄O₁.₅ on 4H-SiC", "family": "amorphous insulators on GaN and silicon carbide", "design": {"channel": "4H-SiC", "host": "Y", "guest": "B", "share": 0.4, "nitrogen": 0}, "what": "one periodic stack of amorphous Y₀.₆B₀.₄O₁.₅ and 4H-SiC(0001), with two interfaces", "formula": "Y24B16C120H24O72Si120", "method": "Quenched from the melt with the learned potential PET-MAD, and partly relaxed in r²SCAN with the channel's inner planes held. The barriers use this stack's line-up, HSE06 edges for the channel, and dielectric-dependent PBE0 edges for the vibrating glass. The channel is two mirrored halves, whose backs are capped with hydrogen and face each other across a gap.", "check_against_measurements": {"summary": "Barriers for holes were compared with 18 photoemission values from three groups, mostly of simple oxides on GaN. A change of insulator within one group's values was 0.63 eV off, against 1.03 eV for predicting no change, but among the metal oxides alone it was hardly better than predicting no change. Barriers for electrons failed the same check (1.6 eV off, no better than no change), and oxynitrides, the interface's own dipole and the other properties are unchecked.", "properties": {"barrier for holes": {"bar": "missed, with an error in a change of 0.63 eV, where 0.5 was allowed and predicting no change gives 1.03", "least_change_taken_as_resolved": "0.65 eV"}}, "failed": {"barrier for electrons": "an error in a change of 1.63 eV, against a bar of 0.50 and 1.60 for predicting no change"}}, "known_limit": "Against 12 measured cases on GaN and SiC, ten of this method's conduction edges were within about 0.8 eV, as often high as low. MgO's was about 3 eV too low, and that of an oxide of Al and Ti 1.5 eV too high. So a change in the barrier for electrons between insulators was no better than predicting none.", "caveats": ["By our own rule, a cell is partly crystallised if its cations' strongest Bragg peak is over half a perfect crystal's. Glassy ones have 0.15 to 0.4 of it, and some lie between.", "The hybrid's gaps of these glasses can miss those of real films by about 2 eV either way. Silica's is 9.9 eV against a measured 8.9 (Afanas'ev and Stesmans, 2000), and MgO's barriers on GaN are 2.3 eV for holes and 0.1 for electrons, against a measured 1.2 and 2.8 (Supardan and colleagues, 2019)."], "quench_ps": 13.8, "partly_crystallised": false, "strongest_bragg_peak_of_the_cations": 0.186, "barriers_ev": {"electrons": 0.708, "holes": 2.974}, "r2scan_gap_at_one_k_point_ev": 2.516, "largest_force_left_ev_angstrom": 0.065, "structure_from_learned_potential": {"lattice_angstrom": [[9.228, 5.328, 0.0], [-9.228, 5.328, 0.0], [0.0, 0.0, 44.994]], "sites_fractional": [["Si", 0.9975, 0.4999, 0.6106], ["Si", 0.1614, 0.8314, 0.6106], ["Si", 0.9934, 0.9963, 0.61], ["Si", 0.1653, 0.3388, 0.6093], ["Si", 0.3324, 0.6699, 0.6099], ["Si", 0.3266, 0.168, 0.611], ["Si", 0.5, 0.502, 0.61], ["Si", 0.6613, 0.8387, 0.6089], ["Si", 0.4859, 0.9972, 0.608], ["Si", 0.6627, 0.3268, 0.6108], ["Si", 0.832, 0.6647, 0.6087], ["Si", 0.8341, 0.1671, 0.608], ["C", 0.1634, 0.666, 0.5958], ["C", 0.324, 0.0009, 0.5948], ["C", 0.1605, 0.1674, 0.5964], ["C", 0.3336, 0.5022, 0.5957], ["C", 0.4953, 0.8348, 0.5946], ["C", 0.4978, 0.3327, 0.5967], ["C", 0.6656, 0.6702, 0.596], ["C", 0.8311, 0.9995, 0.5946], ["C", 0.6622, 0.1623, 0.5955], ["C", 0.8293, 0.4962, 0.5959], ["C", 0.9967, 0.8326, 0.5955], ["C", 0.9986, 0.3359, 0.5949], ["Si", 0.1659, 0.6666, 0.5538], ["Si", 0.3313, 0.0001, 0.5533], ["Si", 0.1655, 0.1666, 0.5538], ["Si", 0.3335, 0.5003, 0.5535], ["Si", 0.4991, 0.8335, 0.553], ["Si", 0.4996, 0.333, 0.554], ["Si", 0.6664, 0.6673, 0.5535], ["Si", 0.8331, 0.9997, 0.553], ["Si", 0.6657, 0.166, 0.5534], ["Si", 0.8327, 0.4991, 0.5536], ["Si", 0.9998, 0.8335, 0.5534], ["Si", 0.0, 0.3342, 0.5531], ["C", 0.1667, 0.5, 0.5392], ["C", 0.3333, 0.8333, 0.5392], ["C", 0.1667, 1.0, 0.5392], ["C", 0.3333, 0.3333, 0.5392], ["C", 0.5, 0.6667, 0.5392], ["C", 0.5, 0.1667, 0.5392], ["C", 0.6667, 0.5, 0.5392], ["C", 0.8333, 0.8333, 0.5392], ["C", 0.6667, 1.0, 0.5392], ["C", 0.8333, 0.3333, 0.5392], ["C", 0.0, 0.6667, 0.5392], ["C", 0.0, 0.1667, 0.5392], ["Si", 0.1667, 0.5, 0.4971], ["Si", 0.3333, 0.8333, 0.4971], ["Si", 0.1667, 1.0, 0.4971], ["Si", 0.3333, 0.3333, 0.4971], ["Si", 0.5, 0.6667, 0.4971], ["Si", 0.5, 0.1667, 0.4971], ["Si", 0.6667, 0.5, 0.4971], ["Si", 0.8333, 0.8333, 0.4971], ["Si", 0.6667, 1.0, 0.4971], ["Si", 0.8333, 0.3333, 0.4971], ["Si", 0.0, 0.6667, 0.4971], ["Si", 0.0, 0.1667, 0.4971], ["C", 0.1667, 0.6667, 0.4831], ["C", 0.3333, 0.0, 0.4831], ["C", 0.1667, 0.1667, 0.4831], ["C", 0.3333, 0.5, 0.4831], ["C", 0.5, 0.8333, 0.4831], ["C", 0.5, 0.3333, 0.4831], ["C", 0.6667, 0.6667, 0.4831], ["C", 0.8333, 0.0, 0.4831], ["C", 0.6667, 0.1667, 0.4831], ["C", 0.8333, 0.5, 0.4831], ["C", 0.0, 0.8333, 0.4831], ["C", 0.0, 0.3333, 0.4831], ["Si", 0.1667, 0.6667, 0.4412], ["Si", 0.3333, 0.0, 0.4412], ["Si", 0.1667, 0.1667, 0.4412], ["Si", 0.3333, 0.5, 0.4412], ["Si", 0.5, 0.8333, 0.4412], ["Si", 0.5, 0.3333, 0.4412], ["Si", 0.6667, 0.6667, 0.4412], ["Si", 0.8333, 0.0, 0.4412], ["Si", 0.6667, 0.1667, 0.4412], ["Si", 0.8333, 0.5, 0.4412], ["Si", 0.0, 0.8333, 0.4412], ["Si", 0.0, 0.3333, 0.4412], ["C", 1.0, 0.5, 0.4273], ["C", 0.1667, 0.8333, 0.4273], ["C", 0.0, 0.0, 0.4273], ["C", 0.1667, 0.3333, 0.4273], ["C", 0.3333, 0.6667, 0.4273], ["C", 0.3333, 0.1667, 0.4273], ["C", 0.5, 0.5, 0.4273], ["C", 0.6667, 0.8333, 0.4273], ["C", 0.5, 1.0, 0.4273], ["C", 0.6667, 0.3333, 0.4273], ["C", 0.8333, 0.6667, 0.4273], ["C", 0.8333, 0.1667, 0.4273], ["Si", 1.0, 0.5, 0.3852], ["Si", 0.1667, 0.8333, 0.3852], ["Si", 0.0, 0.0, 0.3852], ["Si", 0.1667, 0.3333, 0.3852], ["Si", 0.3333, 0.6667, 0.3852], ["Si", 0.3333, 0.1667, 0.3852], ["Si", 0.5, 0.5, 0.3852], ["Si", 0.6667, 0.8333, 0.3852], ["Si", 0.5, 1.0, 0.3852], ["Si", 0.6667, 0.3333, 0.3852], ["Si", 0.8333, 0.6667, 0.3852], ["Si", 0.8333, 0.1667, 0.3852], ["C", 0.1667, 0.6667, 0.3712], ["C", 0.3333, 0.0, 0.3712], ["C", 0.1667, 0.1667, 0.3712], ["C", 0.3333, 0.5, 0.3712], ["C", 0.5, 0.8333, 0.3712], ["C", 0.5, 0.3333, 0.3712], ["C", 0.6667, 0.6667, 0.3712], ["C", 0.8333, 0.0, 0.3712], ["C", 0.6667, 0.1667, 0.3712], ["C", 0.8333, 0.5, 0.3712], ["C", 0.0, 0.8333, 0.3712], ["C", 0.0, 0.3333, 0.3712], ["H", 0.1667, 0.6667, 0.3474], ["H", 0.3333, 0.0, 0.3474], ["H", 0.1667, 0.1667, 0.3474], ["H", 0.3333, 0.5, 0.3474], ["H", 0.5, 0.8333, 0.3474], ["H", 0.5, 0.3333, 0.3474], ["H", 0.6667, 0.6667, 0.3474], ["H", 0.8333, 0.0, 0.3474], ["H", 0.6667, 0.1667, 0.3474], ["H", 0.8333, 0.5, 0.3474], ["H", 0.0, 0.8333, 0.3474], ["H", 0.0, 0.3333, 0.3474], ["Si", 0.0042, 0.5085, 0.9989], ["Si", 0.1734, 0.8385, 0.9961], ["Si", 0.0089, 0.0104, 0.9994], ["Si", 0.165, 0.3332, 0.0008], ["Si", 0.3346, 0.6681, 0.9993], ["Si", 0.3407, 0.1726, 0.9996], ["Si", 0.4978, 0.5025, 0.0018], ["Si", 0.6717, 0.8321, 0.0003], ["Si", 0.5075, 0.0037, 0.0016], ["Si", 0.6714, 0.3393, 0.0002], ["Si", 0.8307, 0.67, 0.0002], ["Si", 0.8325, 0.171, 0.0016], ["C", 0.1696, 0.673, 0.0132], ["C", 0.3376, 0.0023, 0.0128], ["C", 0.1724, 0.1707, 0.0146], ["C", 0.3298, 0.5002, 0.0145], ["C", 0.505, 0.8348, 0.0135], ["C", 0.5042, 0.337, 0.0144], ["C", 0.6671, 0.6682, 0.0156], ["C", 0.8376, 0.0044, 0.013], ["C", 0.6692, 0.172, 0.0153], ["C", 0.8366, 0.5062, 0.0136], ["C", 0.0038, 0.8384, 0.0113], ["C", 0.9996, 0.3374, 0.0136], ["Si", 0.167, 0.6683, 0.0552], ["Si", 0.3335, 0.9998, 0.0553], ["Si", 0.1679, 0.1673, 0.0561], ["Si", 0.3322, 0.4999, 0.0561], ["Si", 0.5007, 0.833, 0.0558], ["Si", 0.5007, 0.3336, 0.056], ["Si", 0.6667, 0.6669, 0.0566], ["Si", 0.8342, 0.0006, 0.0558], ["Si", 0.667, 0.1679, 0.0567], ["Si", 0.8339, 0.5013, 0.0557], ["Si", 0.0012, 0.8343, 0.0549], ["Si", 1.0, 0.3345, 0.0559], ["C", 0.1667, 0.5, 0.0698], ["C", 0.3333, 0.8333, 0.0698], ["C", 0.1667, 1.0, 0.0698], ["C", 0.3333, 0.3333, 0.0698], ["C", 0.5, 0.6667, 0.0698], ["C", 0.5, 0.1667, 0.0698], ["C", 0.6667, 0.5, 0.0698], ["C", 0.8333, 0.8333, 0.0698], ["C", 0.6667, 1.0, 0.0698], ["C", 0.8333, 0.3333, 0.0698], ["C", 0.0, 0.6667, 0.0698], ["C", 0.0, 0.1667, 0.0698], ["Si", 0.1667, 0.5, 0.1119], ["Si", 0.3333, 0.8333, 0.1119], ["Si", 0.1667, 1.0, 0.1119], ["Si", 0.3333, 0.3333, 0.1119], ["Si", 0.5, 0.6667, 0.1119], ["Si", 0.5, 0.1667, 0.1119], ["Si", 0.6667, 0.5, 0.1119], ["Si", 0.8333, 0.8333, 0.1119], ["Si", 0.6667, 1.0, 0.1119], ["Si", 0.8333, 0.3333, 0.1119], ["Si", 0.0, 0.6667, 0.1119], ["Si", 0.0, 0.1667, 0.1119], ["C", 0.1667, 0.6667, 0.1259], ["C", 0.3333, 0.0, 0.1259], ["C", 0.1667, 0.1667, 0.1259], ["C", 0.3333, 0.5, 0.1259], ["C", 0.5, 0.8333, 0.1259], ["C", 0.5, 0.3333, 0.1259], ["C", 0.6667, 0.6667, 0.1259], ["C", 0.8333, 0.0, 0.1259], ["C", 0.6667, 0.1667, 0.1259], ["C", 0.8333, 0.5, 0.1259], ["C", 0.0, 0.8333, 0.1259], ["C", 0.0, 0.3333, 0.1259], ["Si", 0.1667, 0.6667, 0.1679], ["Si", 0.3333, 0.0, 0.1679], ["Si", 0.1667, 0.1667, 0.1679], ["Si", 0.3333, 0.5, 0.1679], ["Si", 0.5, 0.8333, 0.1679], ["Si", 0.5, 0.3333, 0.1679], ["Si", 0.6667, 0.6667, 0.1679], ["Si", 0.8333, 0.0, 0.1679], ["Si", 0.6667, 0.1667, 0.1679], ["Si", 0.8333, 0.5, 0.1679], ["Si", 0.0, 0.8333, 0.1679], ["Si", 0.0, 0.3333, 0.1679], ["C", 1.0, 0.5, 0.1818], ["C", 0.1667, 0.8333, 0.1818], ["C", 0.0, 0.0, 0.1818], ["C", 0.1667, 0.3333, 0.1818], ["C", 0.3333, 0.6667, 0.1818], ["C", 0.3333, 0.1667, 0.1818], ["C", 0.5, 0.5, 0.1818], ["C", 0.6667, 0.8333, 0.1818], ["C", 0.5, 1.0, 0.1818], ["C", 0.6667, 0.3333, 0.1818], ["C", 0.8333, 0.6667, 0.1818], ["C", 0.8333, 0.1667, 0.1818], ["Si", 1.0, 0.5, 0.2238], ["Si", 0.1667, 0.8333, 0.2238], ["Si", 0.0, 0.0, 0.2238], ["Si", 0.1667, 0.3333, 0.2238], ["Si", 0.3333, 0.6667, 0.2238], ["Si", 0.3333, 0.1667, 0.2238], ["Si", 0.5, 0.5, 0.2238], ["Si", 0.6667, 0.8333, 0.2238], ["Si", 0.5, 1.0, 0.2238], ["Si", 0.6667, 0.3333, 0.2238], ["Si", 0.8333, 0.6667, 0.2238], ["Si", 0.8333, 0.1667, 0.2238], ["C", 0.1667, 0.6667, 0.2379], ["C", 0.3333, 0.0, 0.2379], ["C", 0.1667, 0.1667, 0.2379], ["C", 0.3333, 0.5, 0.2379], ["C", 0.5, 0.8333, 0.2379], ["C", 0.5, 0.3333, 0.2379], ["C", 0.6667, 0.6667, 0.2379], ["C", 0.8333, 0.0, 0.2379], ["C", 0.6667, 0.1667, 0.2379], ["C", 0.8333, 0.5, 0.2379], ["C", 0.0, 0.8333, 0.2379], ["C", 0.0, 0.3333, 0.2379], ["H", 0.1667, 0.6667, 0.2616], ["H", 0.3333, 0.0, 0.2616], ["H", 0.1667, 0.1667, 0.2616], ["H", 0.3333, 0.5, 0.2616], ["H", 0.5, 0.8333, 0.2616], ["H", 0.5, 0.3333, 0.2616], ["H", 0.6667, 0.6667, 0.2616], ["H", 0.8333, 0.0, 0.2616], ["H", 0.6667, 0.1667, 0.2616], ["H", 0.8333, 0.5, 0.2616], ["H", 0.0, 0.8333, 0.2616], ["H", 0.0, 0.3333, 0.2616], ["O", 0.0015, 0.8446, 0.8349], ["O", 0.2398, 0.0254, 0.8204], ["Y", 0.2411, 0.6805, 0.9244], ["Y", 0.281, 0.0261, 0.7675], ["B", 0.5651, 0.1337, 0.7993], ["O", 0.9066, 0.2578, 0.8612], ["O", 0.9867, 0.5512, 0.7117], ["Y", 0.5845, 0.892, 0.8176], ["Y", 0.7474, 0.832, 0.7525], ["O", 0.0638, 0.4797, 0.9048], ["O", 0.8367, 0.66, 0.6453], ["O", 0.3481, 0.1802, 0.9636], ["B", 0.3703, 0.93, 0.8734], ["B", 0.117, 0.4362, 0.8144], ["O", 0.6882, 0.3284, 0.72], ["Y", 0.9996, 0.1191, 0.7866], ["O", 0.0696, 0.0996, 0.8305], ["Y", 0.8417, 0.3797, 0.8168], ["O", 0.9169, 0.8369, 0.7136], ["B", 0.6916, 0.4442, 0.8703], ["O", 0.4947, 0.5082, 0.9665], ["O", 0.4169, 0.2373, 0.9078], ["O", 0.6765, 0.6738, 0.9214], ["O", 0.4674, 0.0028, 0.7879], ["O", 0.1145, 0.1834, 0.9186], ["Y", 0.7614, 0.7049, 0.8205], ["O", 0.3373, 0.6752, 0.6457], ["O", 0.1566, 0.7896, 0.7799], ["O", 0.6056, 0.7286, 0.8448], ["O", 0.2423, 0.2265, 0.7752], ["O", 0.6736, 0.1206, 0.921], ["B", 0.814, 0.1239, 0.863], ["O", 0.7829, 0.6652, 0.7703], ["O", 0.793, 0.9154, 0.799], ["O", 0.4424, 0.2279, 0.7335], ["O", 0.2468, 0.8839, 0.8901], ["B", 0.67, 0.0941, 0.9513], ["O", 0.1133, 0.0998, 0.7094], ["O", 0.6416, 0.5668, 0.6916], ["B", 0.5014, 0.5837, 0.7784], ["O", 0.1139, 0.3672, 0.7141], ["O", 0.5079, 0.0905, 0.7018], ["O", 0.5274, 0.5085, 0.8009], ["O", 0.3136, 0.1679, 0.6471], ["O", 0.7126, 0.9304, 0.7081], ["O", 0.1614, 0.3531, 0.646], ["Y", 0.1874, 0.5345, 0.6764], ["O", 0.5154, 0.5123, 0.646], ["Y", 0.0231, 0.1786, 0.6742], ["Y", 0.5687, 0.4187, 0.9352], ["O", 0.833, 0.1819, 0.7019], ["O", 0.8506, 0.4583, 0.7721], ["Y", 0.2875, 0.0007, 0.6758], ["O", 0.3339, 0.6675, 0.9641], ["O", 0.8074, 0.1653, 0.964], ["O", 0.8443, 0.1648, 0.6443], ["O", 0.2175, 0.4148, 0.8283], ["O", 0.6853, 0.1443, 0.8139], ["O", 0.6589, 0.857, 0.6455], ["O", 0.1856, 0.8529, 0.9595], ["B", 0.5516, 0.0156, 0.9049], ["O", 0.542, 0.0183, 0.9653], ["O", 0.7352, 0.4352, 0.8983], ["Y", 0.1678, 0.7763, 0.8262], ["O", 0.6685, 0.312, 0.647], ["O", 0.6919, 0.8209, 0.9638], ["Y", 0.1661, 0.3764, 0.8804], ["B", 0.0996, 0.9906, 0.8295], ["Y", 0.7874, 0.7947, 0.6729], ["B", 0.0577, 0.9619, 0.7245], ["Y", 0.6283, 0.4265, 0.7611], ["O", 0.0042, 0.5143, 0.963], ["O", 0.3836, 0.4828, 0.6906], ["B", 0.5467, 0.2131, 0.7173], ["O", 0.4761, 0.5204, 0.7509], ["O", 0.8298, 0.0908, 0.7497], ["B", 0.4158, 0.2895, 0.8806], ["O", 0.6823, 0.3427, 0.9636], ["O", 0.5495, 0.2558, 0.7974], ["Y", 0.5621, 0.7403, 0.8902], ["O", 0.7205, 0.9926, 0.8662], ["O", 0.5416, 0.3846, 0.8646], ["O", 0.0338, 0.0435, 0.9623], ["O", 0.9961, 0.4971, 0.6476], ["Y", 0.2901, 0.3312, 0.7288], ["O", 0.3814, 0.8585, 0.849], ["O", 0.8029, 0.6692, 0.9637], ["Y", 0.2247, 0.0371, 0.9276], ["Y", 0.3437, 0.296, 0.8193], ["Y", 0.8689, 0.3765, 0.9278], ["B", 0.791, 0.0666, 0.7205], ["Y", 0.645, 0.0442, 0.6693], ["O", 0.9761, 0.9859, 0.647], ["Y", 0.9901, 0.7057, 0.747], ["O", 0.4882, 0.8748, 0.9127], ["O", 0.0805, 0.5355, 0.8258], ["O", 0.7785, 0.5112, 0.846], ["Y", 0.9245, 0.3568, 0.738], ["O", 0.4976, 0.059, 0.8823], ["O", 0.2921, 0.2632, 0.8675], ["B", 0.5091, 0.5172, 0.6765], ["O", 0.4607, 0.9919, 0.6441], ["O", 0.1365, 0.3059, 0.9645], ["O", 0.0235, 0.3437, 0.7921], ["O", 0.1715, 0.9179, 0.7231], ["B", 0.7211, 0.7223, 0.9495], ["O", 0.3464, 0.5733, 0.897], ["O", 0.5292, 0.7229, 0.7812], ["B", 0.0927, 0.1828, 0.948], ["O", 0.1576, 0.8306, 0.6466], ["O", 0.0233, 0.9612, 0.7572], ["Y", 0.809, 0.4841, 0.6757]]}, "structure_after_r2scan": {"lattice_angstrom": [[9.228, 5.328, 0.0], [-9.228, 5.328, 0.0], [0.0, 0.0, 44.994]], "sites_fractional": [["Si", 0.9985, 0.4981, 0.61], ["Si", 0.1626, 0.83, 0.6101], ["Si", 0.9928, 0.9928, 0.6093], ["Si", 0.1651, 0.3357, 0.6088], ["Si", 0.3326, 0.6675, 0.61], ["Si", 0.327, 0.1657, 0.6107], ["Si", 0.5006, 0.5001, 0.6098], ["Si", 0.6621, 0.8351, 0.6083], ["Si", 0.4884, 0.9966, 0.6078], ["Si", 0.6632, 0.3262, 0.6102], ["Si", 0.8329, 0.6618, 0.608], ["Si", 0.8344, 0.1652, 0.6079], ["C", 0.1645, 0.6647, 0.5958], ["C", 0.3258, 0.9996, 0.5948], ["C", 0.1607, 0.1649, 0.5963], ["C", 0.334, 0.5003, 0.5958], ["C", 0.4958, 0.8327, 0.5948], ["C", 0.4976, 0.3313, 0.5966], ["C", 0.6661, 0.6674, 0.5957], ["C", 0.8309, 0.9976, 0.5944], ["C", 0.6634, 0.1617, 0.5955], ["C", 0.8303, 0.4945, 0.5954], ["C", 0.9974, 0.8303, 0.5951], ["C", 0.9988, 0.3337, 0.5948], ["Si", 0.1662, 0.6663, 0.5537], ["Si", 0.3316, 0.9999, 0.5532], ["Si", 0.1655, 0.1661, 0.5537], ["Si", 0.3335, 0.5, 0.5535], ["Si", 0.499, 0.833, 0.553], ["Si", 0.4995, 0.3327, 0.5539], ["Si", 0.6666, 0.6669, 0.5533], ["Si", 0.833, 0.9994, 0.5529], ["Si", 0.6661, 0.1658, 0.5533], ["Si", 0.8329, 0.4987, 0.5534], ["Si", 0.9999, 0.833, 0.5532], ["Si", 0.9999, 0.3337, 0.5531], ["C", 0.1667, 0.5, 0.5392], ["C", 0.3333, 0.8333, 0.5392], ["C", 0.1667, 1.0, 0.5392], ["C", 0.3333, 0.3333, 0.5392], ["C", 0.5, 0.6667, 0.5392], ["C", 0.5, 0.1667, 0.5392], ["C", 0.6667, 0.5, 0.5392], ["C", 0.8333, 0.8333, 0.5392], ["C", 0.6667, 1.0, 0.5392], ["C", 0.8333, 0.3333, 0.5392], ["C", 0.0, 0.6667, 0.5392], ["C", 0.0, 0.1667, 0.5392], ["Si", 0.1667, 0.5, 0.4971], ["Si", 0.3333, 0.8333, 0.4971], ["Si", 0.1667, 1.0, 0.4971], ["Si", 0.3333, 0.3333, 0.4971], ["Si", 0.5, 0.6667, 0.4971], ["Si", 0.5, 0.1667, 0.4971], ["Si", 0.6667, 0.5, 0.4971], ["Si", 0.8333, 0.8333, 0.4971], ["Si", 0.6667, 1.0, 0.4971], ["Si", 0.8333, 0.3333, 0.4971], ["Si", 0.0, 0.6667, 0.4971], ["Si", 0.0, 0.1667, 0.4971], ["C", 0.1667, 0.6667, 0.4831], ["C", 0.3333, 0.0, 0.4831], ["C", 0.1667, 0.1667, 0.4831], ["C", 0.3333, 0.5, 0.4831], ["C", 0.5, 0.8333, 0.4831], ["C", 0.5, 0.3333, 0.4831], ["C", 0.6667, 0.6667, 0.4831], ["C", 0.8333, 0.0, 0.4831], ["C", 0.6667, 0.1667, 0.4831], ["C", 0.8333, 0.5, 0.4831], ["C", 0.0, 0.8333, 0.4831], ["C", 0.0, 0.3333, 0.4831], ["Si", 0.1667, 0.6667, 0.4412], ["Si", 0.3333, 0.0, 0.4412], ["Si", 0.1667, 0.1667, 0.4412], ["Si", 0.3333, 0.5, 0.4412], ["Si", 0.5, 0.8333, 0.4412], ["Si", 0.5, 0.3333, 0.4412], ["Si", 0.6667, 0.6667, 0.4412], ["Si", 0.8333, 0.0, 0.4412], ["Si", 0.6667, 0.1667, 0.4412], ["Si", 0.8333, 0.5, 0.4412], ["Si", 0.0, 0.8333, 0.4412], ["Si", 0.0, 0.3333, 0.4412], ["C", 1.0, 0.5, 0.4273], ["C", 0.1667, 0.8333, 0.4273], ["C", 0.0, 0.0, 0.4273], ["C", 0.1667, 0.3333, 0.4273], ["C", 0.3333, 0.6667, 0.4273], ["C", 0.3333, 0.1667, 0.4273], ["C", 0.5, 0.5, 0.4273], ["C", 0.6667, 0.8333, 0.4273], ["C", 0.5, 1.0, 0.4273], ["C", 0.6667, 0.3333, 0.4273], ["C", 0.8333, 0.6667, 0.4273], ["C", 0.8333, 0.1667, 0.4273], ["Si", 1.0, 0.5, 0.3852], ["Si", 0.1667, 0.8333, 0.3852], ["Si", 0.0, 0.0, 0.3852], ["Si", 0.1667, 0.3333, 0.3852], ["Si", 0.3333, 0.6667, 0.3852], ["Si", 0.3333, 0.1667, 0.3852], ["Si", 0.5, 0.5, 0.3852], ["Si", 0.6667, 0.8333, 0.3852], ["Si", 0.5, 1.0, 0.3852], ["Si", 0.6667, 0.3333, 0.3852], ["Si", 0.8333, 0.6667, 0.3852], ["Si", 0.8333, 0.1667, 0.3852], ["C", 0.1667, 0.6667, 0.3712], ["C", 0.3333, 0.0, 0.3712], ["C", 0.1667, 0.1667, 0.3712], ["C", 0.3333, 0.5, 0.3712], ["C", 0.5, 0.8333, 0.3712], ["C", 0.5, 0.3333, 0.3712], ["C", 0.6667, 0.6667, 0.3712], ["C", 0.8333, 0.0, 0.3712], ["C", 0.6667, 0.1667, 0.3712], ["C", 0.8333, 0.5, 0.3712], ["C", 0.0, 0.8333, 0.3712], ["C", 0.0, 0.3333, 0.3712], ["H", 0.1667, 0.6667, 0.3474], ["H", 0.3333, 0.0, 0.3474], ["H", 0.1667, 0.1667, 0.3474], ["H", 0.3333, 0.5, 0.3474], ["H", 0.5, 0.8333, 0.3474], ["H", 0.5, 0.3333, 0.3474], ["H", 0.6667, 0.6667, 0.3474], ["H", 0.8333, 0.0, 0.3474], ["H", 0.6667, 0.1667, 0.3474], ["H", 0.8333, 0.5, 0.3474], ["H", 0.0, 0.8333, 0.3474], ["H", 0.0, 0.3333, 0.3474], ["Si", 0.005, 0.507, 0.9986], ["Si", 0.1727, 0.836, 0.9966], ["Si", 0.0085, 0.0077, 0.9995], ["Si", 0.1649, 0.3311, 0.0006], ["Si", 0.3349, 0.6662, 0.9992], ["Si", 0.3406, 0.1711, 0.9996], ["Si", 0.4982, 0.501, 0.0015], ["Si", 0.6711, 0.8295, 0.9998], ["Si", 0.5068, 0.0016, 0.0014], ["Si", 0.6717, 0.3373, 0.0003], ["Si", 0.8309, 0.668, 0.0002], ["Si", 0.8321, 0.1684, 0.0015], ["C", 0.1699, 0.671, 0.0131], ["C", 0.3375, 0.0012, 0.0126], ["C", 0.1722, 0.1691, 0.0144], ["C", 0.3301, 0.4984, 0.0142], ["C", 0.5048, 0.8332, 0.0133], ["C", 0.5044, 0.3356, 0.0142], ["C", 0.6671, 0.6665, 0.0155], ["C", 0.8371, 0.0022, 0.0126], ["C", 0.6689, 0.1699, 0.0151], ["C", 0.8375, 0.5045, 0.0134], ["C", 0.0034, 0.8365, 0.0114], ["C", 0.9997, 0.3357, 0.0132], ["Si", 0.167, 0.6677, 0.0552], ["Si", 0.3337, 0.9996, 0.0553], ["Si", 0.168, 0.1671, 0.0561], ["Si", 0.3321, 0.4993, 0.056], ["Si", 0.5007, 0.8327, 0.0556], ["Si", 0.5007, 0.3334, 0.056], ["Si", 0.6665, 0.6665, 0.0565], ["Si", 0.834, 0.0001, 0.0557], ["Si", 0.6668, 0.1675, 0.0566], ["Si", 0.8341, 0.501, 0.0556], ["Si", 0.001, 0.8339, 0.055], ["Si", 0.9999, 0.3342, 0.0557], ["C", 0.1667, 0.5, 0.0698], ["C", 0.3333, 0.8333, 0.0698], ["C", 0.1667, 1.0, 0.0698], ["C", 0.3333, 0.3333, 0.0698], ["C", 0.5, 0.6667, 0.0698], ["C", 0.5, 0.1667, 0.0698], ["C", 0.6667, 0.5, 0.0698], ["C", 0.8333, 0.8333, 0.0698], ["C", 0.6667, 1.0, 0.0698], ["C", 0.8333, 0.3333, 0.0698], ["C", 0.0, 0.6667, 0.0698], ["C", 0.0, 0.1667, 0.0698], ["Si", 0.1667, 0.5, 0.1119], ["Si", 0.3333, 0.8333, 0.1119], ["Si", 0.1667, 1.0, 0.1119], ["Si", 0.3333, 0.3333, 0.1119], ["Si", 0.5, 0.6667, 0.1119], ["Si", 0.5, 0.1667, 0.1119], ["Si", 0.6667, 0.5, 0.1119], ["Si", 0.8333, 0.8333, 0.1119], ["Si", 0.6667, 1.0, 0.1119], ["Si", 0.8333, 0.3333, 0.1119], ["Si", 0.0, 0.6667, 0.1119], ["Si", 0.0, 0.1667, 0.1119], ["C", 0.1667, 0.6667, 0.1259], ["C", 0.3333, 0.0, 0.1259], ["C", 0.1667, 0.1667, 0.1259], ["C", 0.3333, 0.5, 0.1259], ["C", 0.5, 0.8333, 0.1259], ["C", 0.5, 0.3333, 0.1259], ["C", 0.6667, 0.6667, 0.1259], ["C", 0.8333, 0.0, 0.1259], ["C", 0.6667, 0.1667, 0.1259], ["C", 0.8333, 0.5, 0.1259], ["C", 0.0, 0.8333, 0.1259], ["C", 0.0, 0.3333, 0.1259], ["Si", 0.1667, 0.6667, 0.1679], ["Si", 0.3333, 0.0, 0.1679], ["Si", 0.1667, 0.1667, 0.1679], ["Si", 0.3333, 0.5, 0.1679], ["Si", 0.5, 0.8333, 0.1679], ["Si", 0.5, 0.3333, 0.1679], ["Si", 0.6667, 0.6667, 0.1679], ["Si", 0.8333, 0.0, 0.1679], ["Si", 0.6667, 0.1667, 0.1679], ["Si", 0.8333, 0.5, 0.1679], ["Si", 0.0, 0.8333, 0.1679], ["Si", 0.0, 0.3333, 0.1679], ["C", 1.0, 0.5, 0.1818], ["C", 0.1667, 0.8333, 0.1818], ["C", 0.0, 0.0, 0.1818], ["C", 0.1667, 0.3333, 0.1818], ["C", 0.3333, 0.6667, 0.1818], ["C", 0.3333, 0.1667, 0.1818], ["C", 0.5, 0.5, 0.1818], ["C", 0.6667, 0.8333, 0.1818], ["C", 0.5, 1.0, 0.1818], ["C", 0.6667, 0.3333, 0.1818], ["C", 0.8333, 0.6667, 0.1818], ["C", 0.8333, 0.1667, 0.1818], ["Si", 1.0, 0.5, 0.2238], ["Si", 0.1667, 0.8333, 0.2238], ["Si", 0.0, 0.0, 0.2238], ["Si", 0.1667, 0.3333, 0.2238], ["Si", 0.3333, 0.6667, 0.2238], ["Si", 0.3333, 0.1667, 0.2238], ["Si", 0.5, 0.5, 0.2238], ["Si", 0.6667, 0.8333, 0.2238], ["Si", 0.5, 1.0, 0.2238], ["Si", 0.6667, 0.3333, 0.2238], ["Si", 0.8333, 0.6667, 0.2238], ["Si", 0.8333, 0.1667, 0.2238], ["C", 0.1667, 0.6667, 0.2379], ["C", 0.3333, 0.0, 0.2379], ["C", 0.1667, 0.1667, 0.2379], ["C", 0.3333, 0.5, 0.2379], ["C", 0.5, 0.8333, 0.2379], ["C", 0.5, 0.3333, 0.2379], ["C", 0.6667, 0.6667, 0.2379], ["C", 0.8333, 0.0, 0.2379], ["C", 0.6667, 0.1667, 0.2379], ["C", 0.8333, 0.5, 0.2379], ["C", 0.0, 0.8333, 0.2379], ["C", 0.0, 0.3333, 0.2379], ["H", 0.1667, 0.6667, 0.2616], ["H", 0.3333, 0.0, 0.2616], ["H", 0.1667, 0.1667, 0.2616], ["H", 0.3333, 0.5, 0.2616], ["H", 0.5, 0.8333, 0.2616], ["H", 0.5, 0.3333, 0.2616], ["H", 0.6667, 0.6667, 0.2616], ["H", 0.8333, 0.0, 0.2616], ["H", 0.6667, 0.1667, 0.2616], ["H", 0.8333, 0.5, 0.2616], ["H", 0.0, 0.8333, 0.2616], ["H", 0.0, 0.3333, 0.2616], ["O", 0.0057, 0.8186, 0.834], ["O", 0.2435, 0.0015, 0.82], ["Y", 0.2344, 0.6617, 0.9248], ["Y", 0.2871, 0.0057, 0.7671], ["B", 0.5605, 0.1036, 0.7985], ["O", 0.9151, 0.2358, 0.8579], ["O", 0.9926, 0.5341, 0.7117], ["Y", 0.5895, 0.8691, 0.8175], ["Y", 0.7529, 0.8107, 0.752], ["O", 0.0582, 0.458, 0.9041], ["O", 0.8386, 0.653, 0.6446], ["O", 0.3487, 0.1789, 0.9632], ["B", 0.3721, 0.9056, 0.8737], ["B", 0.1247, 0.4141, 0.8136], ["O", 0.6925, 0.3092, 0.7196], ["Y", 0.0045, 0.0981, 0.7861], ["O", 0.0722, 0.0734, 0.8297], ["Y", 0.8501, 0.3576, 0.8169], ["O", 0.921, 0.8148, 0.7128], ["B", 0.6887, 0.4178, 0.8694], ["O", 0.4967, 0.5058, 0.9661], ["O", 0.4185, 0.2167, 0.9075], ["O", 0.6733, 0.6609, 0.9215], ["O", 0.4665, 0.9685, 0.7881], ["O", 0.1185, 0.1772, 0.9186], ["Y", 0.7645, 0.6821, 0.8203], ["O", 0.3355, 0.6694, 0.6461], ["O", 0.1598, 0.7682, 0.7795], ["O", 0.612, 0.7085, 0.8452], ["O", 0.2452, 0.2027, 0.7746], ["O", 0.6735, 0.1103, 0.9205], ["B", 0.8203, 0.1039, 0.8618], ["O", 0.786, 0.6424, 0.7696], ["O", 0.7975, 0.8934, 0.7987], ["O", 0.4453, 0.2113, 0.7318], ["O", 0.2474, 0.8599, 0.8899], ["B", 0.6687, 0.0883, 0.9511], ["O", 0.1163, 0.0783, 0.708], ["O", 0.6438, 0.5545, 0.6916], ["B", 0.5049, 0.5596, 0.7789], ["O", 0.1152, 0.3482, 0.7137], ["O", 0.5109, 0.0689, 0.7023], ["O", 0.5326, 0.4842, 0.8011], ["O", 0.3131, 0.1627, 0.647], ["O", 0.7122, 0.9079, 0.7087], ["O", 0.16, 0.3463, 0.6457], ["Y", 0.1857, 0.5245, 0.6761], ["O", 0.5205, 0.5141, 0.6459], ["Y", 0.0277, 0.1676, 0.6733], ["Y", 0.5589, 0.4026, 0.9358], ["O", 0.8358, 0.1595, 0.702], ["O", 0.8481, 0.4312, 0.7726], ["Y", 0.2916, 0.9956, 0.6753], ["O", 0.3348, 0.6633, 0.9639], ["O", 0.8064, 0.1614, 0.9636], ["O", 0.8447, 0.1604, 0.6445], ["O", 0.2237, 0.3912, 0.8274], ["O", 0.6845, 0.1242, 0.813], ["O", 0.661, 0.8485, 0.6452], ["O", 0.1839, 0.8477, 0.9598], ["B", 0.5529, 0.0023, 0.9047], ["O", 0.54, 0.0153, 0.9648], ["O", 0.7302, 0.4203, 0.898], ["Y", 0.1757, 0.755, 0.8259], ["O", 0.6694, 0.3147, 0.6465], ["O", 0.6898, 0.814, 0.9632], ["Y", 0.1678, 0.3584, 0.8808], ["B", 0.1029, 0.9649, 0.829], ["Y", 0.7885, 0.7832, 0.6722], ["B", 0.0612, 0.941, 0.7236], ["Y", 0.6286, 0.402, 0.7609], ["O", 0.0083, 0.513, 0.9623], ["O", 0.3848, 0.4651, 0.6906], ["B", 0.5509, 0.1941, 0.7168], ["O", 0.4762, 0.4957, 0.7515], ["O", 0.8332, 0.0696, 0.7499], ["B", 0.4152, 0.2628, 0.8799], ["O", 0.6818, 0.3383, 0.9635], ["O", 0.5329, 0.2172, 0.7944], ["Y", 0.5597, 0.7246, 0.8903], ["O", 0.7238, 0.9747, 0.8659], ["O", 0.5392, 0.3457, 0.8622], ["O", 0.0353, 0.0391, 0.9621], ["O", 0.9987, 0.4942, 0.647], ["Y", 0.2916, 0.3117, 0.728], ["O", 0.3862, 0.8316, 0.8499], ["O", 0.804, 0.6654, 0.9636], ["Y", 0.2233, 0.0247, 0.9287], ["Y", 0.3471, 0.2696, 0.8192], ["Y", 0.8668, 0.3686, 0.9289], ["B", 0.7927, 0.0447, 0.7208], ["Y", 0.647, 0.0268, 0.6692], ["O", 0.9733, 0.977, 0.6463], ["Y", 0.9948, 0.6869, 0.7466], ["O", 0.4915, 0.8621, 0.9128], ["O", 0.0892, 0.5145, 0.8249], ["O", 0.7781, 0.4837, 0.8453], ["Y", 0.9265, 0.3365, 0.7374], ["O", 0.4972, 0.0392, 0.8814], ["O", 0.2916, 0.2411, 0.8673], ["B", 0.5118, 0.5063, 0.6764], ["O", 0.4676, 0.993, 0.6441], ["O", 0.1372, 0.3022, 0.964], ["O", 0.0315, 0.3243, 0.7909], ["O", 0.1758, 0.8985, 0.723], ["B", 0.7165, 0.7119, 0.9497], ["O", 0.3441, 0.5562, 0.897], ["O", 0.5347, 0.6992, 0.7818], ["B", 0.0954, 0.1779, 0.9482], ["O", 0.1602, 0.83, 0.6462], ["O", 0.0244, 0.9401, 0.7563], ["Y", 0.8134, 0.4782, 0.675]]}, "definitions": "The barrier for holes is the channel's valence edge less the insulator's, and that for electrons is the insulator's conduction edge less the channel's. By our own rule, the glass's valence edge passes over one filled level for every 20 anions, which in oxides usually puts it 0.2 to 0.7 eV under the highest, and with nitrogen can put it further. Its conduction edge passes over up to as many empty levels that are spread over fewer than ten atoms.", "run_times": ["r²SCAN and HSE06 on the channel's crystal (8 atoms): 8 s on 16 vCPUs (Intel Xeon).", "melt, quench and vibrations of the glass with PET-MAD, 6 runs (110 atoms): 1,364 to 1,529 s each on 4 vCPUs (Intel Xeon).", "r²SCAN relaxation of the glass in the DFT code, 6 runs (110 atoms): 277 to 984 s each on 16 vCPUs (AMD EPYC, Intel Xeon).", "levels of the glass in the DFT code, once with HSE06 and twice with dielectric-dependent PBE0, 6 runs (110 atoms): 266 to 336 s each on 16 vCPUs (AMD EPYC).", "melt and quench of the insulator on the channel with PET-MAD, 10 runs (280 atoms): 741 to 1,425 s each on 16 vCPUs (AMD EPYC).", "r²SCAN relaxation of the stack in the DFT code, 10 runs (376 atoms): 195 to 433 s each on 16 vCPUs (AMD EPYC, Intel Xeon)."]}